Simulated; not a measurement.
{"series": "A free film of a compound in the phase α-PbO₂-type (Pbcn) with (100) faces, 10 layers of cations thick, at its crystal's own lattice, bare", "what_changes": "the compound", "about": "These values are gathered from the members' own records, and the series may have further members that aren't given here. A pair of members is compared in the methods that have both. The methods disagree on it if two put it in opposite orders, each by more than any stated margin, and it's otherwise too close to tell if one is within that margin. Signs are counted likewise. A percentage is null where the mean size is within the margin. Agreement between methods doesn't show that they're right.", "quantities": [{"quantity": "the mean surface energy of its two faces, in J/m²", "methods_and_checks": ["Single points, in VASP unless another code is named, on r²SCAN+rVV10 structures that the learned potential PET-MAD searched, at 0 K with static nuclei. One-shot HSE06 is HSE06's energy and levels on r²SCAN+rVV10's orbitals, without self-consistency. r²SCAN+rVV10's bare surface energies, as means over Wulff shapes, against 17 measured on oxides, nearly all by calorimetry on powders: 28% off on average (our mark is 25%), and 7 are too large in size; the changes between them are 79% off (mark 50%), and 37 of 49 go the right way. This missed our marks. The measurements disagree too: monoclinic ZrO2 has 3.45 J/m² by its heat of solution (Radha et al., 2009), and 1.93 by that of adsorbing water (Drazin and Castro, 2015). r²SCAN+rVV10's shifts of the outer atoms, against 18 from diffraction on TiO2, Al2O3, MgO and ZnO: 64% off on average (our mark is 40%), and 12 are too large in size; 16 of 18 have the right sign. This missed our marks. A search with twice the effort, from another seed, found a lower form, by over 0.02 J/m², in 0 of 40 bare films that keep their phase. The largest gain was 0.00 J/m², or 0% of their mean surface energy. The records give the forms so found, but a film with no such start may have missed as much."], "members": [{"member": "TiO2", "r²SCAN+rVV10": 1.725, "r²SCAN": 1.476, "PBEsol": 1.298, "LDA": 1.51, "one-shot HSE06": 1.28}, {"member": "SnO2", "r²SCAN+rVV10": 2.148, "r²SCAN": 1.914, "PBEsol": 1.716, "LDA": 1.945, "one-shot HSE06": 1.798}], "agreement": {"margin": 0.02, "all methods": {"on_each_member's_sign": {"agree": 2, "disagree": 0}, "on_each_pair's_order": {"agree": 1, "disagree": 0}}, "r²SCAN against r²SCAN+rVV10": {"on_each_member's_sign": {"agree": 2, "disagree": 0}, "on_each_pair's_order": {"agree": 1, "disagree": 0}, "mean_difference": -0.242, "mean_absolute_difference_as_percent_of_the_mean_size": 12.5, "mean_absolute_difference_in_changes_between_members_as_percent_of_their_mean_size": 3.5}, "PBEsol against r²SCAN+rVV10": {"on_each_member's_sign": {"agree": 2, "disagree": 0}, "on_each_pair's_order": {"agree": 1, "disagree": 0}, "mean_difference": -0.43, "mean_absolute_difference_as_percent_of_the_mean_size": 22.2, "mean_absolute_difference_in_changes_between_members_as_percent_of_their_mean_size": 1.2}, "LDA against r²SCAN+rVV10": {"on_each_member's_sign": {"agree": 2, "disagree": 0}, "on_each_pair's_order": {"agree": 1, "disagree": 0}, "mean_difference": -0.209, "mean_absolute_difference_as_percent_of_the_mean_size": 10.8, "mean_absolute_difference_in_changes_between_members_as_percent_of_their_mean_size": 2.8}, "one-shot HSE06 against r²SCAN+rVV10": {"on_each_member's_sign": {"agree": 2, "disagree": 0}, "on_each_pair's_order": {"agree": 1, "disagree": 0}, "mean_difference": -0.398, "mean_absolute_difference_as_percent_of_the_mean_size": 20.5, "mean_absolute_difference_in_changes_between_members_as_percent_of_their_mean_size": 22.5}}}, {"quantity": "the film's energy over the compound's usual crystal, in meV per cation", "methods_and_checks": ["Single points, in VASP unless another code is named, on r²SCAN+rVV10 structures that the learned potential PET-MAD searched, at 0 K with static nuclei. One-shot HSE06 is HSE06's energy and levels on r²SCAN+rVV10's orbitals, without self-consistency. r²SCAN+rVV10's bare surface energies, as means over Wulff shapes, against 17 measured on oxides, nearly all by calorimetry on powders: 28% off on average (our mark is 25%), and 7 are too large in size; the changes between them are 79% off (mark 50%), and 37 of 49 go the right way. This missed our marks. The measurements disagree too: monoclinic ZrO2 has 3.45 J/m² by its heat of solution (Radha et al., 2009), and 1.93 by that of adsorbing water (Drazin and Castro, 2015). r²SCAN+rVV10's shifts of the outer atoms, against 18 from diffraction on TiO2, Al2O3, MgO and ZnO: 64% off on average (our mark is 40%), and 12 are too large in size; 16 of 18 have the right sign. This missed our marks. A search with twice the effort, from another seed, found a lower form, by over 0.02 J/m², in 0 of 40 bare films that keep their phase. The largest gain was 0.00 J/m², or 0% of their mean surface energy. The records give the forms so found, but a film with no such start may have missed as much."], "members": [{"member": "TiO2", "r²SCAN+rVV10": 262.5, "r²SCAN": 228.0, "PBEsol": 194.5, "LDA": 224.8, "one-shot HSE06": 205.8}, {"member": "SnO2", "r²SCAN+rVV10": 443.0, "r²SCAN": 408.4, "PBEsol": 363.3, "LDA": 400.7, "one-shot HSE06": 395.9}], "agreement": {"margin": 3.0, "all methods": {"on_each_member's_sign": {"agree": 2, "disagree": 0}, "on_each_pair's_order": {"agree": 1, "disagree": 0}}, "r²SCAN against r²SCAN+rVV10": {"on_each_member's_sign": {"agree": 2, "disagree": 0}, "on_each_pair's_order": {"agree": 1, "disagree": 0}, "mean_difference": -34.6, "mean_absolute_difference_as_percent_of_the_mean_size": 9.8, "mean_absolute_difference_in_changes_between_members_as_percent_of_their_mean_size": 0.1}, "PBEsol against r²SCAN+rVV10": {"on_each_member's_sign": {"agree": 2, "disagree": 0}, "on_each_pair's_order": {"agree": 1, "disagree": 0}, "mean_difference": -73.8, "mean_absolute_difference_as_percent_of_the_mean_size": 20.9, "mean_absolute_difference_in_changes_between_members_as_percent_of_their_mean_size": 6.5}, "LDA against r²SCAN+rVV10": {"on_each_member's_sign": {"agree": 2, "disagree": 0}, "on_each_pair's_order": {"agree": 1, "disagree": 0}, "mean_difference": -40.0, "mean_absolute_difference_as_percent_of_the_mean_size": 11.3, "mean_absolute_difference_in_changes_between_members_as_percent_of_their_mean_size": 2.5}, "one-shot HSE06 against r²SCAN+rVV10": {"on_each_member's_sign": {"agree": 2, "disagree": 0}, "on_each_pair's_order": {"agree": 1, "disagree": 0}, "mean_difference": -51.9, "mean_absolute_difference_as_percent_of_the_mean_size": 14.7, "mean_absolute_difference_in_changes_between_members_as_percent_of_their_mean_size": 5.3}}}, {"quantity": "the film's gap, in eV", "methods_and_checks": ["Single points, in VASP unless another code is named, on r²SCAN+rVV10 structures that the learned potential PET-MAD searched, at 0 K with static nuclei. One-shot HSE06 is HSE06's energy and levels on r²SCAN+rVV10's orbitals, without self-consistency. The crystals' ionisation energies in HSE06, one-shot or self-consistent, against 9 from photoemission on oxides and GaN: 7% off on average (our mark is 10%), and 3 are too large in size; the changes between them are 71% off (mark 50%), and 24 of 27 go the right way. This missed our marks. A search with twice the effort, from another seed, found a lower form, by over 0.02 J/m², in 0 of 40 bare films that keep their phase. The largest gain was 0.00 J/m², or 0% of their mean surface energy. The records give the forms so found, but a film with no such start may have missed as much. One-shot gaps are wider than self-consistent ones by 10% in TiO2, 32% in CeO2, and within 5% of them in our other compounds that had both."], "members": [{"member": "TiO2", "r²SCAN+rVV10": 3.05, "one-shot HSE06": 4.63}, {"member": "SnO2", "r²SCAN+rVV10": 1.6, "one-shot HSE06": 2.64}], "agreement": {"margin": 0.05, "one-shot HSE06 against r²SCAN+rVV10": {"on_each_member's_sign": {"agree": 2, "disagree": 0}, "on_each_pair's_order": {"agree": 1, "disagree": 0}, "mean_difference": 1.31, "mean_absolute_difference_as_percent_of_the_mean_size": 56.3, "mean_absolute_difference_in_changes_between_members_as_percent_of_their_mean_size": 37.2}}}, {"quantity": "the crystal's ionisation energy through the film's faces, as their mean, in eV", "methods_and_checks": ["Single points, in VASP unless another code is named, on r²SCAN+rVV10 structures that the learned potential PET-MAD searched, at 0 K with static nuclei. One-shot HSE06 is HSE06's energy and levels on r²SCAN+rVV10's orbitals, without self-consistency. The crystals' ionisation energies in HSE06, one-shot or self-consistent, against 9 from photoemission on oxides and GaN: 7% off on average (our mark is 10%), and 3 are too large in size; the changes between them are 71% off (mark 50%), and 24 of 27 go the right way. This missed our marks. A search with twice the effort, from another seed, found a lower form, by over 0.02 J/m², in 0 of 40 bare films that keep their phase. The largest gain was 0.00 J/m², or 0% of their mean surface energy. The records give the forms so found, but a film with no such start may have missed as much. One-shot gaps are wider than self-consistent ones by 10% in TiO2, 32% in CeO2, and within 5% of them in our other compounds that had both."], "members": [{"member": "TiO2", "r²SCAN+rVV10": 8.15, "one-shot HSE06": 8.82}, {"member": "SnO2", "r²SCAN+rVV10": 8.89, "one-shot HSE06": 9.74}], "agreement": {"margin": 0.05, "one-shot HSE06 against r²SCAN+rVV10": {"on_each_member's_sign": {"agree": 2, "disagree": 0}, "on_each_pair's_order": {"agree": 1, "disagree": 0}, "mean_difference": 0.76, "mean_absolute_difference_as_percent_of_the_mean_size": 8.9, "mean_absolute_difference_in_changes_between_members_as_percent_of_their_mean_size": 24.3}}}, {"quantity": "the mean surface stress, in N/m", "methods_and_checks": ["Single points, in VASP unless another code is named, on r²SCAN+rVV10 structures that the learned potential PET-MAD searched, at 0 K with static nuclei. One-shot HSE06 is HSE06's energy and levels on r²SCAN+rVV10's orbitals, without self-consistency. It hasn't been checked against measurements. A search with twice the effort, from another seed, found a lower form, by over 0.02 J/m², in 0 of 40 bare films that keep their phase. The largest gain was 0.00 J/m², or 0% of their mean surface energy. The records give the forms so found, but a film with no such start may have missed as much."], "members": [{"member": "TiO2", "r²SCAN+rVV10": -3.55}, {"member": "SnO2", "r²SCAN+rVV10": -1.65}]}]}